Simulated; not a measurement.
{"material": "amorphous Zn₆₈In₂₄W₈ oxide", "family": "amorphous oxide semiconductors", "design": {"base": "Zn", "second": "W", "second_percent": 8, "third": "In", "third_percent": 24, "fourth": null, "fourth_percent": 0}, "nominal_atomic_percent": {"In": 10.53, "O": 56.14, "W": 3.51, "Zn": 29.82}, "method": "One cell of this glass, which learned potentials quenched from the melt and DFT then relaxed. One cell's values scatter about the glass's. Springs kept the hot anions from pairing. So fast a quench leaves more disorder than a real glass has, and the composition may really crystallise or unmix. VASP then calculated the cells in r²SCAN+rVV10 at one k-point, without spin. A cell counts as relaxed if no force is over 0.15 eV/Å. A learned potential proposes how the ions follow a strain or a field, and directions in which it slides are pinned. That can leave one cell's modulus a fifth too high. The moduli are Voigt's averages, an upper bound. Neighbours are counted within 1.32 times the cation's usual distance to its three nearest anions, and their means are over the cations. The mean bond length averages each kind of bond's median. The formation energy is from the elements' crystals and molecules, whose runs had their own cutoff and k-meshes, with no correction. The electrons' responses are plain r²SCAN's. ε∞ is from our DFT code, by perturbation theory on a 3×3×3 mesh, with the cells as VASP had relaxed them. The ions' part of κ is VASP's, with Born charges from a finite field at one k-point. The spectrum is VASP's, of independent electrons on a 3×3×3 mesh, with the empty bands raised by HSE06's shift. Tauc's line is fitted where α is 30,000 to 200,000 per cm, and no gap is given where it ends well below the cells' lowest transitions. The index is at 633 nm, from our DFT code's ε∞, with that spectrum's dispersion.", "check_against_measurements": {"summary": "Against measurements on dense films and bulk glasses of oxides and oxynitrides, this method's mean error, and its root-mean-square error in a change, were: density 1% low and 5% (45 cases); Young's modulus 18% low and 21% (29 cases); index 1% high and 3% (34 cases); dielectric constant κ 3% low and 37% (76 cases); Tauc gap 13% low and 23% (31 cases, and 1 with no value). Over amorphous materials of all sorts, they were 1% high and 2% for 50 bond lengths, and 1% high and 13% for 53 coordination numbers. No formation energy or thermal conductivity was compared. Those cases had ε∞ from VASP's finite field at one k-point, so the index and κ with our DFT code's ε∞ haven't been compared with measurements.", "properties": {"density": {"bar": "met", "least_change_taken_as_resolved": "12%"}, "Young's modulus": {"bar": "missed, with an error in a change of 21% (23% among films), against a bar of 11% and 64% for predicting no change", "least_change_taken_as_resolved": "26%"}, "refractive index": {"bar": "missed, with an error in a change of 4.1% among films, against a bar of 3.5% and 19% for predicting no change", "least_change_taken_as_resolved": "7%"}, "dielectric constant κ": {"bar": "missed, with an error in a change of 37% (45% among films), against a bar of 15% and 90% for predicting no change", "least_change_taken_as_resolved": "57%"}, "mean bond length": {"bar": "missed, with an error in a change of 2.7% among films, against a bar of 2% and 22% for predicting no change", "least_change_taken_as_resolved": "4%"}, "mean coordination number": {"bar": "missed, with an error in a change of 13% (15% among films), against a bar of 10% and 69% for predicting no change", "least_change_taken_as_resolved": "17%"}}}, "atoms_in_the_cell": {"In": 12, "O": 58, "W": 3, "Zn": 31}, "density_g_per_cm3": 6.033, "youngs_modulus_gpa": 75.264, "mean_coordination": 4.522, "mean_bond_length_angstrom": 2.017, "formation_energy_ev_per_atom": -1.678, "static_dielectric_constant": 13.836, "refractive_index": 2.153, "bulk_modulus_gpa": 91.272, "shear_modulus_gpa": 27.618, "electronic_dielectric_constant": 4.326, "hse06_gap_between_levels_at_gamma_ev": 2.39, "failures": [], "structure_from_the_learned_potential": {"cubic_cell_side_angstrom": 11.135, "positions_angstrom": {"In": [[2.686, 4.464, 6.316], [6.264, 8.521, 2.027], [7.823, 1.77, 8.923], [2.024, 8.05, 8.842], [6.654, 5.334, 8.058], [0.649, 9.487, 3.672], [4.515, 5.812, 3.577], [5.082, 2.476, 6.887], [9.543, 6.643, 2.906], [9.645, 7.528, 9.383], [10.424, 1.534, 3.859], [10.73, 2.473, 7.376]], "O": [[4.775, 7.293, 5.012], [6.804, 3.195, 7.909], [3.939, 10.474, 5.362], [6.145, 1.452, 5.286], [5.39, 9.05, 11.11], [8.389, 5.786, 9.493], [2.469, 6.294, 7.48], [9.699, 2.738, 9.107], [1.024, 0.385, 3.868], [10.504, 8.32, 11.085], [2.572, 7.456, 10.86], [6.395, 9.936, 6.757], [6.842, 9.004, 4.076], [3.847, 8.71, 8.195], [9.61, 2.644, 5.585], [9.89, 8.732, 3.009], [5.956, 1.211, 2.169], [9.054, 1.907, 2.318], [8.479, 8.592, 6.436], [0.083, 7.549, 7.934], [2.091, 8.073, 3.895], [8.636, 0.499, 7.296], [0.094, 5.778, 9.948], [4.316, 0.922, 8.073], [7.677, 1.435, 10.959], [3.552, 1.776, 3.354], [10.795, 9.452, 5.52], [9.725, 9.719, 8.473], [1.887, 2.292, 9.505], [6.904, 10.965, 9.049], [6.9, 4.246, 1.016], [5.702, 6.135, 10.037], [7.947, 7.176, 1.5], [3.082, 4.648, 10.35], [4.697, 4.55, 6.876], [2.969, 2.373, 6.13], [1.51, 10.017, 9.674], [2.645, 0.627, 0.572], [2.673, 4.957, 4.177], [8.712, 0.21, 4.271], [10.878, 0.464, 0.306], [4.504, 2.388, 11.019], [5.931, 7.237, 7.593], [1.946, 3.266, 1.28], [4.655, 6.85, 1.782], [4.322, 9.635, 2.46], [5.759, 4.215, 3.885], [1.395, 9.477, 1.469], [7.68, 10.058, 1.351], [9.908, 3.755, 0.63], [8.839, 4.796, 3.575], [0.327, 6.094, 2.057], [0.56, 4.254, 6.798], [7.651, 8.56, 9.211], [10.716, 6.366, 4.808], [7.718, 5.82, 6.206], [0.353, 3.384, 3.594], [0.787, 0.836, 7.153]], "W": [[7.925, 9.822, 7.892], [2.845, 2.98, 10.853], [1.256, 10.69, 0.176]], "Zn": [[2.7, 0.804, 4.898], [10.357, 7.671, 6.18], [0.698, 5.62, 8.152], [5.919, 10.568, 4.936], [9.761, 4.487, 10.001], [1.307, 6.358, 3.818], [2.256, 3.14, 3.359], [5.405, 2.367, 3.669], [6.699, 10.568, 10.894], [5.58, 8.039, 9.388], [3.787, 8.862, 4.268], [9.184, 8.92, 1.123], [0.737, 6.915, 0.333], [0.209, 4.162, 1.762], [7.288, 4.797, 4.771], [10.831, 10.464, 7.119], [6.767, 7.597, 5.818], [2.482, 1.273, 7.868], [6.274, 2.515, 0.68], [10.375, 4.432, 4.973], [9.522, 1.847, 0.363], [4.119, 0.396, 2.065], [7.745, 0.476, 2.537], [4.13, 6.114, 11.084], [8.796, 9.448, 4.575], [4.164, 7.034, 6.918], [3.611, 8.593, 0.961], [8.041, 1.419, 5.681], [7.226, 5.89, 0.097], [4.491, 10.303, 7.364], [8.411, 3.756, 2.013]]}}, "structure_relaxed_by_dft": {"cubic_cell_side_angstrom": 11.036, "positions_angstrom": {"In": [[2.476, 4.329, 6.071], [6.215, 8.486, 1.951], [7.61, 1.769, 8.876], [2.216, 7.789, 8.682], [7.018, 5.288, 8.108], [0.727, 9.479, 3.576], [4.553, 5.751, 3.537], [4.915, 2.525, 6.91], [9.453, 6.63, 2.872], [9.686, 7.555, 9.313], [10.332, 1.591, 3.855], [10.475, 2.369, 7.348]], "O": [[4.668, 7.261, 4.948], [6.452, 3.26, 8.147], [3.867, 10.372, 5.323], [6.022, 1.503, 5.359], [5.311, 9.016, 10.985], [8.469, 5.842, 9.567], [2.506, 6.086, 7.422], [9.501, 2.713, 9.118], [1.04, 0.467, 3.773], [10.636, 8.463, 10.97], [2.674, 7.321, 10.74], [6.347, 9.81, 6.607], [6.779, 9.016, 3.983], [4.043, 8.496, 8.077], [9.469, 2.579, 5.544], [9.867, 8.739, 2.964], [6.013, 1.298, 2.379], [8.966, 1.941, 2.322], [8.498, 8.547, 6.299], [0.139, 7.408, 7.831], [2.12, 8.009, 3.458], [8.52, 0.567, 7.275], [0.204, 5.742, 9.914], [4.276, 0.906, 8.086], [7.385, 1.43, 10.896], [3.533, 1.855, 3.317], [0.01, 9.368, 5.54], [9.665, 9.647, 8.421], [2.307, 2.993, 9.192], [6.797, 10.82, 8.92], [6.604, 4.242, 1.037], [5.741, 6.114, 9.866], [7.965, 7.192, 1.425], [3.538, 4.314, 0.224], [4.532, 4.511, 6.4], [2.844, 2.273, 6.125], [1.297, 9.649, 9.163], [1.793, 0.843, 10.595], [2.671, 4.905, 3.975], [8.678, 0.214, 4.273], [10.263, 0.12, 0.135], [4.179, 1.668, 0.335], [6.147, 6.916, 7.25], [1.48, 2.924, 1.167], [4.739, 6.882, 1.818], [4.337, 9.663, 2.447], [5.921, 4.283, 3.874], [1.631, 9.705, 1.188], [7.604, 10.005, 1.308], [9.566, 3.789, 0.68], [8.673, 4.86, 3.575], [0.269, 6.038, 1.973], [0.451, 4.156, 6.744], [7.59, 8.443, 9.02], [10.668, 6.363, 4.702], [8.368, 5.08, 6.466], [0.308, 3.445, 3.663], [0.723, 0.836, 7.5]], "W": [[7.907, 9.774, 7.773], [2.759, 2.757, 10.915], [0.816, 10.397, 10.777]], "Zn": [[2.681, 0.812, 4.838], [10.357, 7.627, 6.089], [0.699, 5.469, 8.102], [5.798, 10.601, 4.805], [9.792, 4.454, 9.968], [1.316, 6.296, 3.68], [2.126, 3.082, 3.19], [5.342, 2.495, 3.759], [6.522, 10.567, 10.803], [5.598, 7.972, 9.237], [3.717, 8.789, 4.184], [9.175, 8.98, 1.079], [0.885, 6.842, 0.358], [11.003, 4.099, 1.845], [7.282, 4.755, 5.029], [0.124, 10.108, 7.275], [6.494, 7.938, 5.668], [2.445, 1.352, 7.963], [6.001, 2.5, 0.737], [10.029, 4.535, 5.207], [9.31, 1.842, 0.36], [4.228, 0.487, 2.075], [7.731, 0.452, 2.542], [4.277, 6.066, 0.05], [8.767, 9.381, 4.514], [4.328, 6.516, 6.831], [3.518, 8.664, 0.939], [7.908, 1.425, 5.615], [7.2, 5.843, 0.158], [4.466, 10.21, 7.323], [8.093, 3.74, 2.117]]}}, "run_times": ["r²SCAN response to a field in our DFT code, 4 runs (97 to 104 atoms): 32 to 40 s each on one H100."]}